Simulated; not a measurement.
{"formula": "La2MnSb4", "space_group": "P-4m2", "property": "electric field gradients and quadrupole couplings", "method": {"name": "r²SCAN+rVV10", "program": "dft", "known_error": "In our tests on 74 crystals, none a known magnet or with a U, 83 quadrupole couplings lay typically 10% from the measured ones, but small ones can be far off, and in four salts with nearly degenerate d orbitals Fe's Mössbauer splittings were mostly 1.6 to 3 times too large."}, "notes": ["The gradients are for atoms at rest. Vzz is the tensor's principal value of largest size. A coupling is the size of eQVzz/h, for the isotope's tabulated quadrupole moment Q (Stone, IAEA, INDC(NDS)-0833, 2021). A site's number counts its element's sites in the structure's order.", "Spin–orbit coupling is left out, which can move the gradients at and beside Sb. In our tests it moved some heavy elements' by next to nothing, and Bi's in Bi₂Se₃ by over half.", "The gradients are those of the magnetic state, whose order, uneven filling of the orbitals or slight distortion can give a site a gradient or an asymmetry that the structure's symmetry forbids. Where it makes a site's atoms differ, the largest is given. An NQR line leaves out the hyperfine field of that order, which would split it.", "The remaining notes are on the crystal's structure and ground state.", "r²SCAN+rVV10 can give a metal moments that are too large, or that the real one lacks, and can choose the wrong order."], "caution": "Some of these results are doubtful; see the notes after them.", "values": {"sites": {"La": {"Vzz_1e21_V_per_m2": 3.39, "asymmetry": 0.86, "isotope": "139La", "quadrupole_coupling_size_MHz": 16.9, "highest_NQR_line_MHz": 3.33}, "Mn": {"Vzz_1e21_V_per_m2": 1.58, "asymmetry": 0.0, "isotope": "55Mn", "quadrupole_coupling_size_MHz": 12.6, "highest_NQR_line_MHz": 3.79}, "Sb1": {"Vzz_1e21_V_per_m2": -42.1, "asymmetry": 0.0, "Vzz_axis": "along c", "isotope": "121Sb", "quadrupole_coupling_size_MHz": 553, "highest_NQR_line_MHz": 166}, "Sb2": {"Vzz_1e21_V_per_m2": -40.6, "asymmetry": 0.0, "Vzz_axis": "along c", "isotope": "121Sb", "quadrupole_coupling_size_MHz": 534, "highest_NQR_line_MHz": 160}, "Sb3": {"Vzz_1e21_V_per_m2": 7.92, "asymmetry": 0.71, "Vzz_axis": "along c", "isotope": "121Sb", "quadrupole_coupling_size_MHz": 104, "highest_NQR_line_MHz": 28.9}}}, "structure": {"cell": {"a": 4.428, "c": 10.388}, "sites": [["La", "2g", 0, 0.5, 0.2524], ["Mn", "1a", 0, 0, 0], ["Sb", "1c", 0.5, 0.5, 0.5], ["Sb", "1d", 0, 0, 0.5], ["Sb", "2g", 0, 0.5, 0.8562]], "relaxed_in": "r²SCAN+rVV10", "starting_structure": "a calculated one from the Materials Project"}, "ground_state": {"method": "r²SCAN+rVV10", "program": "dft", "energy_above_hull_meV_per_atom": 36, "magnetic_order": "ferromagnetic"}, "notes_on_the_results": {"notes": ["By Löwdin's projections, Sb1's p orbital along the axis of Vzz holds 1.40 electrons, and the two across it 1.00 each on average; Sb2's p orbital along the axis of Vzz holds 1.38 electrons, and the two across it 0.99 each on average; Sb3's p orbital along the axis of Vzz holds 1.31 electrons, and the two across it 1.32 each on average. These counts move charge from anions to cations, so they compare only between sites with like neighbours, and to about 0.03 electron. In our tests such counts followed large changes of a gradient, but not always those of about 10%.", "At La and Mn, a coarser mesh of k-points may change the gradient by up to a quarter, or by 0.04 × 10²¹ V/m² where it is small.", "Where the asymmetry is near 1, Vzz's sign and axis say little."]}, "run_times": {"this_property": ["r²SCAN+rVV10 single point with electric field gradients, 2 runs (7 atoms, spin-polarised): 43 s (968 k-points) and 69 s (1,960 k-points) on 16 vCPUs (AMD EPYC).", "r²SCAN+rVV10 single point (7 atoms, 512 k-points, spin-polarised): 45 s on 16 vCPUs (AMD EPYC).", "Together these used 42 vCPU-minutes."]}}